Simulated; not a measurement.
{"formula": "Mg2PuIrO8", "space_group": "Cmmm", "property": "refractive index and optical absorption", "method": {"name": "r²SCAN by independent particles, moved to HSE06's gap, without excitons, local fields, phonons or spin–orbit coupling", "program": "dft", "known_error": "We have no test on magnets, and in our tests on 54 other crystals with direct gaps over 1.2 eV, it missed the refractive index measured below the gap by 3% on average."}, "notes": ["Spin–orbit coupling, which is left out, splits a partly filled f shell, and may change the gap and this spectrum markedly.", "The onsets share the error of HSE06's gap. We have no test on such magnets, and in our tests on four magnetic dioxides of actinides HSE06 missed the measured gap by 0.3 eV on average.", "The remaining notes are on the crystal's structure and ground state.", "A partly filled 5f shell has several states in r²SCAN, and a calculation can end in one that is up to 0.1 eV per atom above the lowest, with another gap and another ranking of the magnetic orders.", "r²SCAN puts the filled 5f levels of plutonium too high and the empty ones too low, so the real gap may be much wider than r²SCAN's, as it was by 1.5 to 2 eV in our tests of three dioxides.", "The ground state's two gaps alone don't show whether spin–orbit coupling has inverted the bands.", "The magnetic orders were compared without spin–orbit coupling, which is strong on Ir, and can change which is lowest.", "r²SCAN can choose the wrong magnetic order, or give one to a crystal that really has none."], "caution": "Some of these results are doubtful; see the notes after them.", "structure": {"cell": {"a": 6.492, "b": 6.816, "c": 6.223}, "sites": [["Mg", "4k", 0, 0, 0.2636], ["Pu", "2b", 0.5, 0, 0], ["Ir", "2c", 0.5, 0, 0.5], ["O", "4g", 0.2064, 0, 0], ["O", "4h", 0.2121, 0, 0.5], ["O", "8n", 0, 0.3055, 0.26]], "relaxed_in": "r²SCAN", "starting_structure": "a calculated one from the Alexandria database"}, "values": {"refractive_index_at_long_wavelengths": 3.07, "electronic_permittivity": 9.43, "refractive_index_at_589_nm": 2.69, "refractive_index_at_589_nm_by_polarisation": {"along a": 3.2, "along b": 2.2, "along c": 2.61}, "birefringence_at_long_wavelengths": 1.454, "birefringence_at_589_nm": 0.992, "abbe_number": null, "onset_of_direct_absorption_at_1_per_μm_eV": 0.9, "onset_above_band_gap_eV": 0.03, "onset_of_direct_absorption_at_10_per_μm_eV": 1.34, "direct_absorption_at_589_nm_per_μm": 15, "efficiency_of_an_ideal_solar_cell_0.5_μm_thick_by_direct_absorption_percent": 27.2}, "ground_state": {"method": "r²SCAN", "program": "dft", "energy_above_hull_meV_per_atom": 37, "magnetic_order": "antiferromagnetic"}, "notes_on_the_results": {"notes": ["Every transition is moved up by 0.65 eV, which makes the least direct gap 0.88 eV, as in HSE06. That is also its band gap, to within 0.02 eV.", "The transition across r²SCAN's least direct gap is forbidden or nearly so: its Kane energy 2|p|²/m is under 0.01 eV. The first transition at that point whose mean Kane energy is 1 eV or more lies 1.33 eV higher.", "Some polarisation reaches 1 per μm at 0.89 eV, and at 1.41 eV all of them do, a spread of 0.52 eV. By axis, it is first reached at 1.41 eV along a, 1.16 eV along b and 0.89 eV along c. In between, the strongest absorption falls back to 1.6 per μm, at 1.21 eV.", "Up to 8 eV, the mean ε₂, smoothed by 0.1 eV, has 5 peaks, of which the lowest in energy and the most prominent are 3.2 at 1.0 eV, 11 at 1.5 eV, 8.0 at 2.4 eV and 6.4 at 3.7 eV.", "Light of 589 nm lies above the direct gap, so the index there is the real part of a complex one, which we haven't tested and which can change fast with the wavelength. The mean index doesn't rise from 656 nm to 486, where it is 3.04 and 2.25, so it has no Abbe number.", "Sunlight (AM1.5G) offers 52.1 mA/cm² above the band gap of 0.87 eV, of which a film 500 nm thick on a mirror, with no reflection at its front, absorbs 50.7. With only the radiative loss of a perfect absorber with that gap, a film's efficiency would be 27.2%. That is as uncertain as the absorption near the edge.", "The shift exceeds the gap that it corrects, so the strength of the absorption near the edge is uncertain. Where that absorption is strong, the index is uncertain too, even at long wavelengths. In a magnet one shift for all transitions is crude, and those within an ion's own shell, which colour many such crystals, are missing. With Pu, spin–orbit coupling could lower the edge by anything from almost nothing to about 1.2 eV, and no value from this spectrum is corrected for that. If p, d or f levels of Pu and Ir form a band edge, spin–orbit coupling mixes them, which can brighten a weak or forbidden transition, though not one that parity forbids, and can shrink the spread between polarisations. r²SCAN misplaces the f levels of Pu, so the transitions from or to them are unreliable.", "HSE06 can hold up moments and open a false gap in a compound of a 4d or 5d metal that is really a metal, as many ruthenates and molybdates are.", "The remaining notes are on the crystal's structure and ground state.", "The ground state's moments on plutonium are the spins alone, without the orbital moments that spin–orbit coupling brings. The real moments on plutonium, and their order, may be quite different, or they may vanish."]}, "run_times": {"this_property": ["HSE06 single point with band energies, 3 runs (24 atoms, 36 k-points, spin-polarised): from 11 min to 13 min (both of those: bands at 6 k-points) on 16 vCPUs (Intel Xeon), summing to 36 min.", "PBEsol+U single point, 8 runs (24 atoms, 3×3×3 k-mesh, spin-polarised): 35 to 73 s each on 4 vCPUs (Intel Xeon), summing to 6.7 min.", "PBEsol+U search for the lowest filling of the orbitals (24 atoms, 3×3×3 k-mesh, spin-polarised, light settings): 4.8 min on 4 vCPUs (Intel Xeon).", "r²SCAN single point with independent-particle optics, 2 runs (24 atoms, 150 k-points, spin-polarised): 1.8 min (1 k-point for the optics, 62 empty bands) and 16 min (98 empty bands, k·p interpolation between the k-points) on 16 vCPUs (Intel Xeon).", "Together these used 15 vCPU-hours."]}}